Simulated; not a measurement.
{"formula": "K4Y3MnTe8", "space_group": "R-3m", "property": "magnetic ground state among collinear orders", "method": {"name": "r²SCAN+rVV10", "program": "dft", "known_error": "On metals of V to Ni other than oxides and halides in our tests, it told rightly whether a magnet has a net moment or is an antiferromagnet in 82 of 96, made strong magnets' net moments 14% too large on average, and gave moments to 13 of 22 that have no magnetic order. Its competing phases and elements may have used any of our builds. Put on one zero, their energies agreed within 0.13 meV per atom in nine of ten, but about one magnetic run in fifty ended in another state."}, "notes": ["The moments are spins alone, and a site's is that within a sphere whose radius is about 0.4 of its atom's shortest bond.", "A label such as Te2 counts that element's sites, in the structure's order.", "The values with spin–orbit coupling rest on a further run, with no atom moved and the spins started along c. All the others leave it out.", "The polarisation is averaged over about 0.1 eV.", "Moments that are too large can reverse the polarisation's sign, as they do in iron.", "In our tests, without rVV10, r²SCAN made most magnetic metals' net moments too large, a few by over half. A weak moment can be several times too large, and even a large one may not be real."], "caution": "Some of these results are doubtful; see the notes after them.", "values": {"magnetic_order": "ferromagnetic", "kind_of_order_is_decided_in_this_method": false, "net_moment_μB_per_formula_unit": 4.01, "magnetisation_T": 0.086, "site_moments_μB": {"Mn": 4.3, "Te2": -0.05}, "spin_polarisation_at_fermi_level_percent": 85, "with_spin_orbit": {"sizes_of_spin_moments_μB": {"Mn": 4.33}, "net_spin_moment_μB_per_formula_unit": 4.13}, "without_it_on_the_same_k_points": {"sizes_of_spin_moments_μB": {"Mn": 4.3}, "net_spin_moment_μB_per_formula_unit": 4.04}, "list_of_orders": [{"order": "parallel spins", "energy_meV_per_magnetic_atom": 0}, {"order": "spins opposed in none of the Mn–Mn pairs at 8.80 Å and all at 9.57 Å", "energy_meV_per_magnetic_atom": 4.9}, {"order": "spins opposed in 1/3 of the Mn–Mn pairs at 8.80 Å and 1/6 at 9.57 Å", "energy_meV_per_magnetic_atom": 27}, {"order": "spins opposed in 2/3 of the Mn–Mn pairs at 8.80 Å and 1/3 at 9.57 Å", "energy_meV_per_magnetic_atom": 60}]}, "structure": {"cell": {"a": 8.802, "c": 24.321}, "sites": [["K", "3a", 0, 0, 0], ["K", "9e", 0.5, 0, 0], ["Y", "9d", 0.5, 0, 0.5], ["Mn", "3b", 0, 0, 0.5], ["Te", "6c", 0, 0, 0.2381], ["Te", "18h", 0.1594, 0.8406, 0.568]], "relaxed_in": "r²SCAN+rVV10", "starting_structure": "a calculated one from the Alexandria database"}, "ground_state": {"method": "r²SCAN+rVV10", "program": "dft", "energy_above_hull_meV_per_atom": 53}, "notes_on_the_results": {"notes": ["By their coarse meshes of k-points, the list's energies can be several meV off.", "The magnetic order is undecided, since the lowest states are too close to rank with confidence. One of them has opposed spins and no net moment, and the values are for another.", "This is the lowest state found from seven collinear starts. The list's distances and energies, per Mn, are from rougher runs with fewer k-points, on the structure relaxed from parallel spins. With the full k-points, and relaxed only where that promised a gain, the best other state lies 3.7 meV per Mn higher. The list leaves out further states, from +64 up.", "The Mn ions lie on a symmetry axis and, by a rough count from the net moment, may have their d level partly filled. Uniform strains that split it led to no clearly lower state, but no run started from a Jahn–Teller distortion that alternates from ion to ion. So r²SCAN+rVV10 could have missed a gap that needs such a distortion, or an order of the orbitals or charges.", "The ground state's Fermi level lies about 0.2 eV below a gap of about 1.3 eV, with 1 hole between them for every 16 atoms. The minority spin has a gap of 1.51 eV, with the Fermi level within 0.05 eV of its lower edge.", "Spin–orbit coupling takes the ground state's density of states at the Fermi level from 0.23 to 0.30 per eV per atom."]}}